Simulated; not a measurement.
{"formula": "PrRuSi2", "space_group": "P2_1/m", "property": "phonon spectrum", "method": {"name": "harmonic phonons by finite displacements in r²SCAN", "program": "Our DFT code for the forces and phonopy 4.13 for the interpolation, with our own scripts for the force constants and sums", "known_error": "In our tests on crystals that r²SCAN makes metals without moments, the entropy at 298 K was typically 2% from the measured one and at worst 13% too low (13 crystals), the highest optical frequency at Γ, without any longitudinal shift, typically 4% and at worst 14% (14), and the zone's boundary wasn't tested."}, "notes": ["The force constants are from frozen waves at 10 distinct wavevectors, on a superlattice that is at least 12 Å across.", "The electrons are smeared by 0.15 eV, which weakens any anomaly that comes from the Fermi surface.", "The sums over the modes are given whether or not the crystal survives to each temperature, and leave out anharmonicity, thermal expansion and the electrons' part.", "The sums also lack the part of the 4f electrons that are held in the core.", "The k-points can move a metal's low modes far: in our tests a denser mesh raised one by half in one metal, and made a large imaginary one real in another.", "An instability that the Fermi surface causes between the calculated wavevectors could be missed, as could a weak one to a uniform strain.", "The Debye temperature is that of a Debye spectrum with the same mean frequency, and can lie far from the usual one, which rests on the sound waves.", "The dispersion's lines are in the reciprocal axes of the conventional cell, and run from Γ up to the wave that doubles the primitive cell. A point with * is interpolated, which is least sure for the lowest branches, and can make a real mode imaginary.", "Wavevectors q are in the reciprocal axes of the conventional cell.", "Our tests of these vibrations against measurement had no crystal with a partly filled 4f shell in the core.", "The remaining notes are on the crystal's structure and ground state.", "Pr is calculated as trivalent, with its 4f electrons held in the core, so their moment and levels are left out. Its PAW file is pslibrary's, regenerated with an added f projector that was set by agreement with VASP."], "caution": "The crystal's structure or ground state is in some doubt; see the notes after the results.", "structure": {"cell": {"a": 4.494, "b": 4.101, "c": 8.317, "beta": 102.31}, "sites": [["Pr", "2e", 0.09, 0.25, 0.2015], ["Ru", "2e", 0.3804, 0.25, 0.6114], ["Si", "2e", 0.4624, 0.25, 0.9072], ["Si", "2e", 0.8307, 0.25, 0.5066]], "relaxed_in": "r²SCAN", "starting_structure": "a measured one from the Crystallography Open Database"}, "values": {"has_imaginary_modes": false, "highest_frequency_cm-1": 455, "optical_frequencies_at_gamma_cm-1": [95, 103, 107, 112, 141, 161, 177, 185, 207, 216, 217, 230, 284, 290, 298, 333, 340, 361, 384, 415, 420], "frequencies_at_zone_boundary_cm-1": {"q = (0, 0, 1/2)": [55, 58, 62, 72, 103, 112, 119, 124, 164, 164, 180, 196, 213, 218, 235, 284, 290, 299, 334, 337, 370, 384, 415, 421], "q = (0, 1/2, 0)": [89, 89, 113, 113, 119, 119, 134, 134, 161, 161, 202, 202, 216, 216, 269, 269, 297, 297, 323, 323, 364, 364, 426, 426], "q = (0, 1/2, 1/2)": [94, 94, 111, 111, 124, 124, 137, 137, 149, 149, 208, 208, 215, 215, 268, 268, 296, 296, 322, 322, 364, 364, 424, 424], "q = (1/2, 0, 1/2)": [100, 103, 106, 108, 110, 128, 129, 141, 142, 161, 209, 215, 215, 230, 239, 286, 294, 302, 323, 344, 361, 404, 418, 423], "q = (1/2, 1/2, 1/2)": [103, 103, 111, 111, 129, 129, 154, 154, 172, 172, 208, 208, 235, 235, 267, 267, 293, 293, 325, 325, 347, 347, 453, 453], "q = (1/2, 1/2, 0)": [103, 103, 114, 114, 130, 130, 152, 152, 173, 173, 209, 209, 233, 233, 264, 264, 293, 293, 326, 326, 347, 347, 452, 452], "q = (1/2, 0, 0)": [103, 104, 107, 107, 111, 123, 129, 141, 146, 161, 210, 213, 216, 230, 242, 286, 292, 301, 318, 344, 358, 404, 416, 426]}, "dispersion_cm-1": {"(ζ, 0, 0)": {"ζ = 0": [0, 0, 0, 95, 103, 107, 112, 141, 161, 177, 185, 207, 216, 217, 230, 284, 290, 298, 333, 340, 361, 384, 415, 420], "ζ = 1/8*": [30, 34, 53, 96, 106, 112, 115, 141, 159, 174, 189, 206, 216, 218, 232, 284, 290, 299, 334, 336, 360, 390, 414, 421], "ζ = 1/4*": [59, 65, 87, 100, 106, 120, 137, 142, 154, 165, 195, 209, 214, 221, 236, 285, 291, 299, 328, 337, 359, 403, 410, 423], "ζ = 3/8*": [88, 91, 102, 106, 107, 125, 136, 147, 151, 157, 204, 211, 215, 226, 240, 286, 292, 301, 321, 342, 359, 406, 413, 425], "ζ = 1/2": [103, 104, 107, 107, 111, 123, 129, 141, 146, 161, 210, 213, 216, 230, 242, 286, 292, 301, 318, 344, 358, 404, 416, 426]}, "(0, ζ, 0)": {"ζ = 0": [0, 0, 0, 95, 103, 107, 112, 141, 161, 177, 185, 207, 216, 217, 230, 284, 290, 298, 333, 340, 361, 384, 415, 420], "ζ = 1/8*": [34, 38, 51, 95, 102, 109, 116, 141, 160, 181, 183, 204, 215, 220, 229, 283, 288, 300, 335, 338, 358, 379, 419, 420], "ζ = 1/4*": [66, 71, 91, 98, 100, 116, 125, 140, 159, 176, 190, 199, 213, 225, 233, 284, 286, 304, 322, 341, 356, 373, 419, 426], "ζ = 3/8*": [87, 92, 96, 102, 116, 125, 129, 140, 159, 166, 198, 200, 213, 221, 252, 280, 289, 308, 313, 332, 360, 368, 422, 427], "ζ = 1/2": [89, 89, 113, 113, 119, 119, 134, 134, 161, 161, 202, 202, 216, 216, 269, 269, 297, 297, 323, 323, 364, 364, 426, 426]}, "(0, 0, ζ)": {"ζ = 0": [0, 0, 0, 95, 103, 107, 112, 141, 161, 177, 185, 207, 216, 217, 230, 284, 290, 298, 333, 340, 361, 384, 415, 420], "ζ = 1/8*": [16, 16, 31, 91, 100, 106, 116, 140, 161, 177, 184, 205, 216, 217, 231, 284, 290, 299, 333, 340, 363, 384, 415, 421], "ζ = 1/4*": [32, 32, 60, 83, 91, 109, 121, 136, 161, 178, 178, 201, 214, 217, 233, 284, 290, 299, 333, 338, 366, 384, 415, 421], "ζ = 3/8*": [46, 47, 72, 80, 87, 111, 123, 128, 162, 170, 179, 197, 213, 218, 235, 283, 290, 299, 334, 337, 369, 384, 415, 421], "ζ = 1/2": [55, 58, 62, 72, 103, 112, 119, 124, 164, 164, 180, 196, 213, 218, 235, 284, 290, 299, 334, 337, 370, 384, 415, 421]}}, "density_of_states": {"bin_width_cm-1": 25, "percent_of_modes": [0, 1, 2, 7, 13, 10, 8, 4, 10, 6, 2, 9, 6, 6, 5, 2, 3, 5, 1]}, "mean_frequency_cm-1": 226, "mean_frequency_by_element_cm-1": {"Pr": 117, "Ru": 189, "Si": 299}, "debye_temperature_of_the_mean_frequency_K": 434, "widest_gap_cm-1": 0, "zero_point_energy_meV_per_atom": 42.0, "vibrational_free_energy_meV_per_atom": {"50 K": 42, "100 K": 39, "200 K": 25, "298 K": 2, "600 K": -112, "1000 K": -322}, "vibrational_entropy_J_per_K_mol_atoms": {"50 K": 2.0, "100 K": 7.7, "200 K": 18.9, "298 K": 27.4, "600 K": 43.7, "1000 K": 56.2}, "isochoric_heat_capacity_J_per_K_mol_atoms": {"50 K": 4.8, "100 K": 12.2, "200 K": 19.7, "298 K": 22.3, "600 K": 24.2, "1000 K": 24.7}, "isochoric_specific_heat_at_298_K_J_per_g_K": 0.299, "mean_on_site_force_constant_N_per_m": {"Pr": 125, "Ru": 246, "Si": 161}, "rms_displacement_along_one_axis_at_298_K_Å": {"Pr": 0.071, "Ru": 0.061, "Si": 0.073}, "rms_displacement_along_one_axis_at_0_K_Å": {"Pr": 0.033, "Ru": 0.032, "Si": 0.048}, "rms_displacement_by_axis_at_298_K_Å": {"Pr": {"a": 0.076, "b": 0.072, "c": 0.063}, "Ru": {"a": 0.057, "b": 0.065, "c": 0.06}, "Si": {"a": 0.075, "b": 0.072, "c": 0.072}}}, "ground_state": {"method": "r²SCAN", "program": "our DFT code", "energy_above_hull_meV_per_atom": 0, "magnetic_order_without_4f_moments": "none"}, "notes_on_the_results": {"notes": ["The zone's boundary is listed only where a wave doubles the cell. The softest mode there has 54% of its kinetic energy on Ru, 30% on Pr and 16% on Si, and moves the atoms mostly along b.", "The spectrum has no gap wider than 6 cm⁻¹.", "The remaining notes are on the crystal's structure and ground state.", "Learned potentials relaxed some other structures of this formula and put them higher, and DFT didn't calculate them, so one may still be lower."]}, "run_times": {"this_property": ["Our DFT code, r²SCAN single point, 89 runs: from 13 s (8 atoms, 672 k-points) to 3.5 min (32 atoms, 168 k-points) on 16 vCPUs, summing to 1.8 h.", "phonopy, phonon spectrum and thermal properties from given force constants (8 atoms): 1 s on 4 vCPUs (AMD EPYC).", "phonopy, phonon density of states from given force constants (8 atoms): 1 s on 4 vCPUs (AMD EPYC).", "phonopy, phonon dispersion from given force constants (8 atoms): 1 s on 4 vCPUs (AMD EPYC).", "Together these used 28 vCPU-hours."]}}